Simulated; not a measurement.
{"series": "A free film of monoclinic (P2₁/c) HfO2 with (010) faces, 6 layers of cations thick, at its crystal's own lattice, with both faces ended alike", "what_changes": "the ending", "about": "These values are gathered from the members' own records, and the series may have further members that aren't given here. A pair of members is compared in the methods that have both. The methods disagree on it if two put it in opposite orders, each by more than any stated margin, and it's otherwise too close to tell if one is within that margin. Signs are counted likewise. A percentage is null where the mean size is within the margin. Agreement between methods doesn't show that they're right.", "quantities": [{"quantity": "the film's gap, in eV", "methods_and_checks": [{"for": ["bare"], "about": "Single points, in VASP unless another code is named, on r²SCAN+rVV10 structures that the learned potential PET-MAD searched, at 0 K with static nuclei. One-shot HSE06 is HSE06's energy and levels on r²SCAN+rVV10's orbitals, without self-consistency. The crystals' ionisation energies in HSE06, one-shot or self-consistent, against 9 from photoemission on oxides and GaN: 7% off on average (our mark is 10%), and 3 are too large in size; the changes between them are 71% off (mark 50%), and 24 of 27 go the right way. This missed our marks. A search with twice the effort, from another seed, found a lower form, by over 0.02 J/m², in 0 of 40 bare films that keep their phase. The largest gain was 0.00 J/m², or 0% of their mean surface energy. The records give the forms so found, but a film with no such start may have missed as much. One-shot gaps are wider than self-consistent ones by 10% in TiO2, 32% in CeO2, and within 5% of them in our other compounds that had both."}, {"for": ["1 × (H2O taken up) on each face", "2 × (H2O taken up) on each face", "3 × (H2O taken up) on each face", "4 × (H2O taken up) on each face", "1 × (HF taken up) on each face", "2 × (HF taken up) on each face", "1 × (HCl taken up) on each face", "2 × (HCl taken up) on each face", "1 × (NH3 taken up) on each face", "2 × (NH3 taken up) on each face", "1 × (O replaced by NH) on each face", "2 × (O replaced by NH) on each face"], "about": "Single points, in VASP unless another code is named, on r²SCAN+rVV10 structures that the learned potential PET-MAD searched, at 0 K with static nuclei. One-shot HSE06 is HSE06's energy and levels on r²SCAN+rVV10's orbitals, without self-consistency. The crystals' ionisation energies in HSE06, one-shot or self-consistent, against 9 from photoemission on oxides and GaN: 7% off on average (our mark is 10%), and 3 are too large in size; the changes between them are 71% off (mark 50%), and 24 of 27 go the right way. This missed our marks. A search with twice the effort, from another seed, found a lower form, by over 0.02 J/m², in 3 of 34 films with an ending or moved ions that keep their phase. The largest gain was 0.09 J/m², or 8% of their mean surface energy. The records give the forms so found, but a film with no such start may have missed as much. With hydrogen on the faces, the levels depend on which of several nearly tied arrangements is lowest. In 33 of our first 94 watered films with several forms, those within 0.1 eV of each other differed by over 0.5 eV in the vacuum's step, and by up to 1.9 eV, or 30% of an ionisation energy. One-shot gaps are wider than self-consistent ones by 10% in TiO2, 32% in CeO2, and within 5% of them in our other compounds that had both."}, {"for": ["1 × (O replaced by 2 F) on each face", "2 × (O replaced by 2 F) on each face", "1 × (O replaced by 2 Cl) on each face", "1 × (3 O replaced by 2 N) on each face", "1 × (O added as a peroxide) on each face", "2 × (O added as a peroxide) on each face"], "about": "Single points, in VASP unless another code is named, on r²SCAN+rVV10 structures that the learned potential PET-MAD searched, at 0 K with static nuclei. One-shot HSE06 is HSE06's energy and levels on r²SCAN+rVV10's orbitals, without self-consistency. The crystals' ionisation energies in HSE06, one-shot or self-consistent, against 9 from photoemission on oxides and GaN: 7% off on average (our mark is 10%), and 3 are too large in size; the changes between them are 71% off (mark 50%), and 24 of 27 go the right way. This missed our marks. A search with twice the effort, from another seed, found a lower form, by over 0.02 J/m², in 3 of 34 films with an ending or moved ions that keep their phase. The largest gain was 0.09 J/m², or 8% of their mean surface energy. The records give the forms so found, but a film with no such start may have missed as much. One-shot gaps are wider than self-consistent ones by 10% in TiO2, 32% in CeO2, and within 5% of them in our other compounds that had both."}], "members": [{"member": "bare", "r²SCAN+rVV10": 4.39, "one-shot HSE06": 5.64, "HSE06": 5.54}, {"member": "1 × (H2O taken up) on each face", "r²SCAN+rVV10": 4.74, "one-shot HSE06": 5.97, "HSE06": 5.87}, {"member": "2 × (H2O taken up) on each face", "r²SCAN+rVV10": 4.7, "one-shot HSE06": 5.91, "HSE06": 5.82}, {"member": "3 × (H2O taken up) on each face", "note": "Some of its molecules are on no cation, and its levels depend on how those are turned, so they aren't compared."}, {"member": "4 × (H2O taken up) on each face", "note": "Some of its molecules are on no cation, and its levels depend on how those are turned, so they aren't compared."}, {"member": "1 × (HF taken up) on each face", "r²SCAN+rVV10": 4.74, "one-shot HSE06": 5.98, "HSE06": 5.86}, {"member": "2 × (HF taken up) on each face", "r²SCAN+rVV10": 4.74, "one-shot HSE06": 5.95, "HSE06": 5.85}, {"member": "1 × (HCl taken up) on each face", "note": "It lies on another cut of the crystal than the one that breaks the fewest bonds, on which it ended higher or left its phase. Its cut leaves part of a rumpled layer on each face, so each of its layers here joins parts of two. Like films may lie on either cut, and a difference between them can be mainly due to that. The bare film that its change counts from lies on another cut of the crystal, so that change includes rearranging the film from one cut to the other.", "r²SCAN+rVV10": 4.81, "one-shot HSE06": 6.02, "HSE06": 5.92}, {"member": "2 × (HCl taken up) on each face", "r²SCAN+rVV10": 4.0, "one-shot HSE06": 5.12, "HSE06": 4.98}, {"member": "1 × (NH3 taken up) on each face", "r²SCAN+rVV10": 4.42, "one-shot HSE06": 5.66, "HSE06": 5.58}, {"member": "2 × (NH3 taken up) on each face", "r²SCAN+rVV10": 3.98, "one-shot HSE06": 4.68, "HSE06": 4.58}, {"member": "1 × (O replaced by 2 F) on each face", "r²SCAN+rVV10": 4.77, "one-shot HSE06": 6.0, "HSE06": 5.88}, {"member": "2 × (O replaced by 2 F) on each face", "r²SCAN+rVV10": 4.74, "one-shot HSE06": 5.95, "HSE06": 5.85}, {"member": "1 × (O replaced by 2 Cl) on each face", "note": "It lies on another cut of the crystal than the one that breaks the fewest bonds, on which it ended higher or left its phase. Its cut leaves part of a rumpled layer on each face, so each of its layers here joins parts of two. Like films may lie on either cut, and a difference between them can be mainly due to that. The bare film that its change counts from lies on another cut of the crystal, so that change includes rearranging the film from one cut to the other.", "r²SCAN+rVV10": 4.67, "one-shot HSE06": 5.86, "HSE06": 5.75}, {"member": "1 × (O replaced by NH) on each face", "r²SCAN+rVV10": 3.75, "one-shot HSE06": 4.8, "HSE06": 4.72}, {"member": "2 × (O replaced by NH) on each face", "r²SCAN+rVV10": 4.13, "one-shot HSE06": 5.19, "HSE06": 5.09}, {"member": "1 × (3 O replaced by 2 N) on each face", "r²SCAN+rVV10": 2.84, "one-shot HSE06": 3.7, "HSE06": 3.66}, {"member": "1 × (O added as a peroxide) on each face", "r²SCAN+rVV10": 4.31, "one-shot HSE06": 5.7, "HSE06": 5.59}, {"member": "2 × (O added as a peroxide) on each face", "note": "A triplet of the film was tried, and didn't converge.", "r²SCAN+rVV10": 3.83, "one-shot HSE06": 5.47, "HSE06": 5.25}], "agreement": {"margin": 0.05, "all methods": {"on_each_member's_sign": {"agree": 17, "disagree": 0}, "on_each_pair's_order": {"agree": 110, "disagree": 5, "too_close_to_tell": 21}}, "one-shot HSE06 against r²SCAN+rVV10": {"on_each_member's_sign": {"agree": 17, "disagree": 0}, "on_each_pair's_order": {"agree": 110, "disagree": 5, "too_close_to_tell": 21}, "mean_difference": 1.18, "mean_absolute_difference_as_percent_of_the_mean_size": 27.2, "mean_absolute_difference_in_changes_between_members_as_percent_of_their_mean_size": 36.8}, "HSE06 against r²SCAN+rVV10": {"on_each_member's_sign": {"agree": 17, "disagree": 0}, "on_each_pair's_order": {"agree": 111, "disagree": 4, "too_close_to_tell": 21}, "mean_difference": 1.07, "mean_absolute_difference_as_percent_of_the_mean_size": 24.8, "mean_absolute_difference_in_changes_between_members_as_percent_of_their_mean_size": 33.2}}}, {"quantity": "the crystal's ionisation energy through the film's faces, as their mean, in eV", "methods_and_checks": [{"for": ["bare"], "about": "Single points, in VASP unless another code is named, on r²SCAN+rVV10 structures that the learned potential PET-MAD searched, at 0 K with static nuclei. One-shot HSE06 is HSE06's energy and levels on r²SCAN+rVV10's orbitals, without self-consistency. The crystals' ionisation energies in HSE06, one-shot or self-consistent, against 9 from photoemission on oxides and GaN: 7% off on average (our mark is 10%), and 3 are too large in size; the changes between them are 71% off (mark 50%), and 24 of 27 go the right way. This missed our marks. A search with twice the effort, from another seed, found a lower form, by over 0.02 J/m², in 0 of 40 bare films that keep their phase. The largest gain was 0.00 J/m², or 0% of their mean surface energy. The records give the forms so found, but a film with no such start may have missed as much. One-shot gaps are wider than self-consistent ones by 10% in TiO2, 32% in CeO2, and within 5% of them in our other compounds that had both."}, {"for": ["1 × (H2O taken up) on each face", "2 × (H2O taken up) on each face", "3 × (H2O taken up) on each face", "4 × (H2O taken up) on each face", "1 × (HF taken up) on each face", "2 × (HF taken up) on each face", "1 × (HCl taken up) on each face", "2 × (HCl taken up) on each face", "1 × (NH3 taken up) on each face", "2 × (NH3 taken up) on each face", "1 × (O replaced by NH) on each face", "2 × (O replaced by NH) on each face"], "about": "Single points, in VASP unless another code is named, on r²SCAN+rVV10 structures that the learned potential PET-MAD searched, at 0 K with static nuclei. One-shot HSE06 is HSE06's energy and levels on r²SCAN+rVV10's orbitals, without self-consistency. The crystals' ionisation energies in HSE06, one-shot or self-consistent, against 9 from photoemission on oxides and GaN: 7% off on average (our mark is 10%), and 3 are too large in size; the changes between them are 71% off (mark 50%), and 24 of 27 go the right way. This missed our marks. A search with twice the effort, from another seed, found a lower form, by over 0.02 J/m², in 3 of 34 films with an ending or moved ions that keep their phase. The largest gain was 0.09 J/m², or 8% of their mean surface energy. The records give the forms so found, but a film with no such start may have missed as much. With hydrogen on the faces, the levels depend on which of several nearly tied arrangements is lowest. In 33 of our first 94 watered films with several forms, those within 0.1 eV of each other differed by over 0.5 eV in the vacuum's step, and by up to 1.9 eV, or 30% of an ionisation energy. One-shot gaps are wider than self-consistent ones by 10% in TiO2, 32% in CeO2, and within 5% of them in our other compounds that had both."}, {"for": ["1 × (O replaced by 2 F) on each face", "2 × (O replaced by 2 F) on each face", "1 × (O replaced by 2 Cl) on each face", "1 × (3 O replaced by 2 N) on each face", "1 × (O added as a peroxide) on each face", "2 × (O added as a peroxide) on each face"], "about": "Single points, in VASP unless another code is named, on r²SCAN+rVV10 structures that the learned potential PET-MAD searched, at 0 K with static nuclei. One-shot HSE06 is HSE06's energy and levels on r²SCAN+rVV10's orbitals, without self-consistency. The crystals' ionisation energies in HSE06, one-shot or self-consistent, against 9 from photoemission on oxides and GaN: 7% off on average (our mark is 10%), and 3 are too large in size; the changes between them are 71% off (mark 50%), and 24 of 27 go the right way. This missed our marks. A search with twice the effort, from another seed, found a lower form, by over 0.02 J/m², in 3 of 34 films with an ending or moved ions that keep their phase. The largest gain was 0.09 J/m², or 8% of their mean surface energy. The records give the forms so found, but a film with no such start may have missed as much. One-shot gaps are wider than self-consistent ones by 10% in TiO2, 32% in CeO2, and within 5% of them in our other compounds that had both."}], "members": [{"member": "bare", "r²SCAN+rVV10": 8.27, "one-shot HSE06": 9.0, "HSE06": 9.02}, {"member": "1 × (H2O taken up) on each face", "r²SCAN+rVV10": 6.97, "one-shot HSE06": 7.7, "HSE06": 7.7}, {"member": "2 × (H2O taken up) on each face", "r²SCAN+rVV10": 5.96, "one-shot HSE06": 6.69, "HSE06": 6.69}, {"member": "3 × (H2O taken up) on each face", "note": "Some of its molecules are on no cation, and its levels depend on how those are turned, so they aren't compared."}, {"member": "4 × (H2O taken up) on each face", "note": "Some of its molecules are on no cation, and its levels depend on how those are turned, so they aren't compared."}, {"member": "1 × (HF taken up) on each face", "r²SCAN+rVV10": 7.87, "one-shot HSE06": 8.61, "HSE06": 8.63}, {"member": "2 × (HF taken up) on each face", "r²SCAN+rVV10": 7.55, "one-shot HSE06": 8.29, "HSE06": 8.34}, {"member": "1 × (HCl taken up) on each face", "note": "It lies on another cut of the crystal than the one that breaks the fewest bonds, on which it ended higher or left its phase. Its cut leaves part of a rumpled layer on each face, so each of its layers here joins parts of two. Like films may lie on either cut, and a difference between them can be mainly due to that. The bare film that its change counts from lies on another cut of the crystal, so that change includes rearranging the film from one cut to the other.", "r²SCAN+rVV10": 8.28, "one-shot HSE06": 9.02, "HSE06": 9.02}, {"member": "2 × (HCl taken up) on each face", "r²SCAN+rVV10": 8.44, "one-shot HSE06": 9.18, "HSE06": 9.19}, {"member": "1 × (NH3 taken up) on each face", "r²SCAN+rVV10": 5.74, "one-shot HSE06": 6.47, "HSE06": 6.45}, {"member": "2 × (NH3 taken up) on each face", "r²SCAN+rVV10": 4.72, "one-shot HSE06": 5.45, "HSE06": 5.37}, {"member": "1 × (O replaced by 2 F) on each face", "r²SCAN+rVV10": 8.32, "one-shot HSE06": 9.05, "HSE06": 9.1}, {"member": "2 × (O replaced by 2 F) on each face", "r²SCAN+rVV10": 9.09, "one-shot HSE06": 9.83, "HSE06": 9.93}, {"member": "1 × (O replaced by 2 Cl) on each face", "note": "It lies on another cut of the crystal than the one that breaks the fewest bonds, on which it ended higher or left its phase. Its cut leaves part of a rumpled layer on each face, so each of its layers here joins parts of two. Like films may lie on either cut, and a difference between them can be mainly due to that. The bare film that its change counts from lies on another cut of the crystal, so that change includes rearranging the film from one cut to the other.", "r²SCAN+rVV10": 8.77, "one-shot HSE06": 9.51, "HSE06": 9.51}, {"member": "1 × (O replaced by NH) on each face", "r²SCAN+rVV10": 7.1, "one-shot HSE06": 7.84, "HSE06": 7.83}, {"member": "2 × (O replaced by NH) on each face", "r²SCAN+rVV10": 5.75, "one-shot HSE06": 6.49, "HSE06": 6.39}, {"member": "1 × (3 O replaced by 2 N) on each face", "r²SCAN+rVV10": 8.27, "one-shot HSE06": 9.0, "HSE06": 9.02}, {"member": "1 × (O added as a peroxide) on each face", "r²SCAN+rVV10": 8.16, "one-shot HSE06": 8.9, "HSE06": 8.94}, {"member": "2 × (O added as a peroxide) on each face", "note": "A triplet of the film was tried, and didn't converge.", "r²SCAN+rVV10": 8.16, "one-shot HSE06": 8.9, "HSE06": 8.95}], "agreement": {"margin": 0.05, "all methods": {"on_each_member's_sign": {"agree": 17, "disagree": 0}, "on_each_pair's_order": {"agree": 128, "disagree": 0, "too_close_to_tell": 8}}, "one-shot HSE06 against r²SCAN+rVV10": {"on_each_member's_sign": {"agree": 17, "disagree": 0}, "on_each_pair's_order": {"agree": 128, "disagree": 0, "too_close_to_tell": 8}, "mean_difference": 0.736, "mean_absolute_difference_as_percent_of_the_mean_size": 9.8, "mean_absolute_difference_in_changes_between_members_as_percent_of_their_mean_size": 0.4}, "HSE06 against r²SCAN+rVV10": {"on_each_member's_sign": {"agree": 17, "disagree": 0}, "on_each_pair's_order": {"agree": 128, "disagree": 0, "too_close_to_tell": 8}, "mean_difference": 0.745, "mean_absolute_difference_as_percent_of_the_mean_size": 9.9, "mean_absolute_difference_in_changes_between_members_as_percent_of_their_mean_size": 3.8}}}, {"quantity": "the mean surface stress, in N/m", "methods_and_checks": [{"for": ["bare"], "about": "Single points, in VASP unless another code is named, on r²SCAN+rVV10 structures that the learned potential PET-MAD searched, at 0 K with static nuclei. One-shot HSE06 is HSE06's energy and levels on r²SCAN+rVV10's orbitals, without self-consistency. It hasn't been checked against measurements. A search with twice the effort, from another seed, found a lower form, by over 0.02 J/m², in 0 of 40 bare films that keep their phase. The largest gain was 0.00 J/m², or 0% of their mean surface energy. The records give the forms so found, but a film with no such start may have missed as much."}, {"for": ["1 × (H2O taken up) on each face", "2 × (H2O taken up) on each face", "3 × (H2O taken up) on each face", "4 × (H2O taken up) on each face", "1 × (HF taken up) on each face", "2 × (HF taken up) on each face", "1 × (HCl taken up) on each face", "2 × (HCl taken up) on each face", "1 × (NH3 taken up) on each face", "2 × (NH3 taken up) on each face", "1 × (O replaced by 2 F) on each face", "2 × (O replaced by 2 F) on each face", "1 × (O replaced by 2 Cl) on each face", "1 × (O replaced by NH) on each face", "2 × (O replaced by NH) on each face", "1 × (3 O replaced by 2 N) on each face", "1 × (O added as a peroxide) on each face", "2 × (O added as a peroxide) on each face"], "about": "Single points, in VASP unless another code is named, on r²SCAN+rVV10 structures that the learned potential PET-MAD searched, at 0 K with static nuclei. One-shot HSE06 is HSE06's energy and levels on r²SCAN+rVV10's orbitals, without self-consistency. It hasn't been checked against measurements. A search with twice the effort, from another seed, found a lower form, by over 0.02 J/m², in 3 of 34 films with an ending or moved ions that keep their phase. The largest gain was 0.09 J/m², or 8% of their mean surface energy. The records give the forms so found, but a film with no such start may have missed as much."}], "members": [{"member": "bare", "r²SCAN+rVV10": 3.08}, {"member": "1 × (H2O taken up) on each face", "r²SCAN+rVV10": 0.88}, {"member": "2 × (H2O taken up) on each face", "r²SCAN+rVV10": -0.82}, {"member": "3 × (H2O taken up) on each face", "note": "Some of its molecules are on no cation, and its levels depend on how those are turned, so they aren't compared.", "r²SCAN+rVV10": -1.2}, {"member": "4 × (H2O taken up) on each face", "note": "Some of its molecules are on no cation, and its levels depend on how those are turned, so they aren't compared.", "r²SCAN+rVV10": -1.01}, {"member": "1 × (HF taken up) on each face", "r²SCAN+rVV10": 1.35}, {"member": "2 × (HF taken up) on each face", "r²SCAN+rVV10": -1.18}, {"member": "1 × (HCl taken up) on each face", "note": "It lies on another cut of the crystal than the one that breaks the fewest bonds, on which it ended higher or left its phase. Its cut leaves part of a rumpled layer on each face, so each of its layers here joins parts of two. Like films may lie on either cut, and a difference between them can be mainly due to that. The bare film that its change counts from lies on another cut of the crystal, so that change includes rearranging the film from one cut to the other.", "r²SCAN+rVV10": -1.23}, {"member": "2 × (HCl taken up) on each face", "r²SCAN+rVV10": -3.04}, {"member": "1 × (NH3 taken up) on each face", "r²SCAN+rVV10": 1.98}, {"member": "2 × (NH3 taken up) on each face", "r²SCAN+rVV10": -0.64}, {"member": "1 × (O replaced by 2 F) on each face", "r²SCAN+rVV10": 0.93}, {"member": "2 × (O replaced by 2 F) on each face", "r²SCAN+rVV10": -0.35}, {"member": "1 × (O replaced by 2 Cl) on each face", "note": "It lies on another cut of the crystal than the one that breaks the fewest bonds, on which it ended higher or left its phase. Its cut leaves part of a rumpled layer on each face, so each of its layers here joins parts of two. Like films may lie on either cut, and a difference between them can be mainly due to that. The bare film that its change counts from lies on another cut of the crystal, so that change includes rearranging the film from one cut to the other.", "r²SCAN+rVV10": -0.82}, {"member": "1 × (O replaced by NH) on each face", "r²SCAN+rVV10": 2.42}, {"member": "2 × (O replaced by NH) on each face", "r²SCAN+rVV10": -0.23}, {"member": "1 × (3 O replaced by 2 N) on each face", "r²SCAN+rVV10": 0.3}, {"member": "1 × (O added as a peroxide) on each face", "r²SCAN+rVV10": 3.02}, {"member": "2 × (O added as a peroxide) on each face", "note": "A triplet of the film was tried, and didn't converge.", "r²SCAN+rVV10": 2.11}]}, {"quantity": "the mean surface energy of its two faces, against free H2O at 0 K, in J/m²", "methods_and_checks": ["Single points, in VASP unless another code is named, on r²SCAN+rVV10 structures that the learned potential PET-MAD searched, at 0 K with static nuclei. One-shot HSE06 is HSE06's energy and levels on r²SCAN+rVV10's orbitals, without self-consistency. r²SCAN+rVV10's adsorption energies of water, with no vibrations, against 10 heats measured on oxides' powders: 39% off on average (our mark is 25%), and 10 are too large in size; the changes between them are 59% off (mark 50%), and 26 of 33 go the right way. This missed our marks. r²SCAN+rVV10's adsorption energies of water and ammonia, with no vibrations, against 6 from thermal desorption off single faces of TiO2 and MgO: 24% off on average (our mark is 25%), and 5 are too large in size; the changes between them are 40% off (mark 50%), and 6 of 6 go the right way. This met our marks. r²SCAN+rVV10's surface energies with water, against 7 measured on powders: 62% off on average (our mark is 25%), and 0 are too large in size; the changes between them are 92% off (mark 50%), and 13 of 17 go the right way. This missed our marks. A search with twice the effort, from another seed, found a lower form, by over 0.02 J/m², in 3 of 34 films with an ending or moved ions that keep their phase. The largest gain was 0.09 J/m², or 8% of their mean surface energy. The records give the forms so found, but a film with no such start may have missed as much."], "members": [{"member": "1 × (H2O taken up) on each face", "r²SCAN+rVV10": 0.833, "r²SCAN": 0.685, "PBEsol": 0.623, "LDA": 0.597, "one-shot HSE06": 0.669, "HSE06": 0.665}, {"member": "2 × (H2O taken up) on each face", "r²SCAN+rVV10": -0.177, "r²SCAN": -0.22, "PBEsol": -0.252, "LDA": -0.559, "one-shot HSE06": -0.108, "HSE06": -0.113}, {"member": "3 × (H2O taken up) on each face", "note": "Some of its molecules are on no cation, and its levels depend on how those are turned, so they aren't compared.", "r²SCAN+rVV10": -0.618, "r²SCAN": -0.596, "PBEsol": -0.644, "LDA": -1.125, "one-shot HSE06": -0.41, "HSE06": -0.418}, {"member": "4 × (H2O taken up) on each face", "note": "Some of its molecules are on no cation, and its levels depend on how those are turned, so they aren't compared.", "r²SCAN+rVV10": -1.088, "r²SCAN": -1.014, "PBEsol": -1.142, "LDA": -1.79, "one-shot HSE06": -0.79, "HSE06": -0.804}], "agreement": {"margin": 0.02, "all methods": {"on_each_member's_sign": {"agree": 4, "disagree": 0}, "on_each_pair's_order": {"agree": 6, "disagree": 0}}, "r²SCAN against r²SCAN+rVV10": {"on_each_member's_sign": {"agree": 4, "disagree": 0}, "on_each_pair's_order": {"agree": 6, "disagree": 0}, "mean_difference": -0.0237, "mean_absolute_difference_as_percent_of_the_mean_size": 10.6, "mean_absolute_difference_in_changes_between_members_as_percent_of_their_mean_size": 11.8}, "PBEsol against r²SCAN+rVV10": {"on_each_member's_sign": {"agree": 4, "disagree": 0}, "on_each_pair's_order": {"agree": 6, "disagree": 0}, "mean_difference": -0.0912, "mean_absolute_difference_as_percent_of_the_mean_size": 13.4, "mean_absolute_difference_in_changes_between_members_as_percent_of_their_mean_size": 9.2}, "LDA against r²SCAN+rVV10": {"on_each_member's_sign": {"agree": 4, "disagree": 0}, "on_each_pair's_order": {"agree": 6, "disagree": 0}, "mean_difference": -0.457, "mean_absolute_difference_as_percent_of_the_mean_size": 67.3, "mean_absolute_difference_in_changes_between_members_as_percent_of_their_mean_size": 24.5}, "one-shot HSE06 against r²SCAN+rVV10": {"on_each_member's_sign": {"agree": 4, "disagree": 0}, "on_each_pair's_order": {"agree": 6, "disagree": 0}, "mean_difference": 0.103, "mean_absolute_difference_as_percent_of_the_mean_size": 27.2, "mean_absolute_difference_in_changes_between_members_as_percent_of_their_mean_size": 24.6}, "HSE06 against r²SCAN+rVV10": {"on_each_member's_sign": {"agree": 4, "disagree": 0}, "on_each_pair's_order": {"agree": 6, "disagree": 0}, "mean_difference": 0.095, "mean_absolute_difference_as_percent_of_the_mean_size": 26.4, "mean_absolute_difference_in_changes_between_members_as_percent_of_their_mean_size": 24.0}}}, {"quantity": "the film's energy over the compound's usual crystal, against free H2O at 0 K, in meV per cation", "methods_and_checks": ["Single points, in VASP unless another code is named, on r²SCAN+rVV10 structures that the learned potential PET-MAD searched, at 0 K with static nuclei. One-shot HSE06 is HSE06's energy and levels on r²SCAN+rVV10's orbitals, without self-consistency. r²SCAN+rVV10's adsorption energies of water, with no vibrations, against 10 heats measured on oxides' powders: 39% off on average (our mark is 25%), and 10 are too large in size; the changes between them are 59% off (mark 50%), and 26 of 33 go the right way. This missed our marks. r²SCAN+rVV10's adsorption energies of water and ammonia, with no vibrations, against 6 from thermal desorption off single faces of TiO2 and MgO: 24% off on average (our mark is 25%), and 5 are too large in size; the changes between them are 40% off (mark 50%), and 6 of 6 go the right way. This met our marks. r²SCAN+rVV10's surface energies with water, against 7 measured on powders: 62% off on average (our mark is 25%), and 0 are too large in size; the changes between them are 92% off (mark 50%), and 13 of 17 go the right way. This missed our marks. A search with twice the effort, from another seed, found a lower form, by over 0.02 J/m², in 3 of 34 films with an ending or moved ions that keep their phase. The largest gain was 0.09 J/m², or 8% of their mean surface energy. The records give the forms so found, but a film with no such start may have missed as much."], "members": [{"member": "1 × (H2O taken up) on each face", "r²SCAN+rVV10": 228.4, "r²SCAN": 187.8, "PBEsol": 170.7, "LDA": 163.7, "one-shot HSE06": 183.5, "HSE06": 182.3}, {"member": "2 × (H2O taken up) on each face", "r²SCAN+rVV10": -48.4, "r²SCAN": -60.2, "PBEsol": -69.1, "LDA": -153.1, "one-shot HSE06": -29.6, "HSE06": -31.0}, {"member": "3 × (H2O taken up) on each face", "note": "Some of its molecules are on no cation, and its levels depend on how those are turned, so they aren't compared.", "r²SCAN+rVV10": -169.3, "r²SCAN": -163.5, "PBEsol": -176.6, "LDA": -308.3, "one-shot HSE06": -112.3, "HSE06": -114.6}, {"member": "4 × (H2O taken up) on each face", "note": "Some of its molecules are on no cation, and its levels depend on how those are turned, so they aren't compared.", "r²SCAN+rVV10": -298.2, "r²SCAN": -278.0, "PBEsol": -313.1, "LDA": -490.7, "one-shot HSE06": -216.6, "HSE06": -220.4}], "agreement": {"margin": 3.0, "all methods": {"on_each_member's_sign": {"agree": 4, "disagree": 0}, "on_each_pair's_order": {"agree": 6, "disagree": 0}}, "r²SCAN against r²SCAN+rVV10": {"on_each_member's_sign": {"agree": 4, "disagree": 0}, "on_each_pair's_order": {"agree": 6, "disagree": 0}, "mean_difference": -6.6, "mean_absolute_difference_as_percent_of_the_mean_size": 10.5, "mean_absolute_difference_in_changes_between_members_as_percent_of_their_mean_size": 11.8}, "PBEsol against r²SCAN+rVV10": {"on_each_member's_sign": {"agree": 4, "disagree": 0}, "on_each_pair's_order": {"agree": 6, "disagree": 0}, "mean_difference": -25.2, "mean_absolute_difference_as_percent_of_the_mean_size": 13.5, "mean_absolute_difference_in_changes_between_members_as_percent_of_their_mean_size": 9.2}, "LDA against r²SCAN+rVV10": {"on_each_member's_sign": {"agree": 4, "disagree": 0}, "on_each_pair's_order": {"agree": 6, "disagree": 0}, "mean_difference": -125.0, "mean_absolute_difference_as_percent_of_the_mean_size": 67.3, "mean_absolute_difference_in_changes_between_members_as_percent_of_their_mean_size": 24.6}, "one-shot HSE06 against r²SCAN+rVV10": {"on_each_member's_sign": {"agree": 4, "disagree": 0}, "on_each_pair's_order": {"agree": 6, "disagree": 0}, "mean_difference": 28.1, "mean_absolute_difference_as_percent_of_the_mean_size": 27.2, "mean_absolute_difference_in_changes_between_members_as_percent_of_their_mean_size": 24.6}, "HSE06 against r²SCAN+rVV10": {"on_each_member's_sign": {"agree": 4, "disagree": 0}, "on_each_pair's_order": {"agree": 6, "disagree": 0}, "mean_difference": 26.0, "mean_absolute_difference_as_percent_of_the_mean_size": 26.3, "mean_absolute_difference_in_changes_between_members_as_percent_of_their_mean_size": 24.0}}}, {"quantity": "the energy of the change from the bare film, against free H2O at 0 K, in eV for each (H2O taken up)", "methods_and_checks": ["Single points, in VASP unless another code is named, on r²SCAN+rVV10 structures that the learned potential PET-MAD searched, at 0 K with static nuclei. One-shot HSE06 is HSE06's energy and levels on r²SCAN+rVV10's orbitals, without self-consistency. r²SCAN+rVV10's adsorption energies of water, with no vibrations, against 10 heats measured on oxides' powders: 39% off on average (our mark is 25%), and 10 are too large in size; the changes between them are 59% off (mark 50%), and 26 of 33 go the right way. This missed our marks. r²SCAN+rVV10's adsorption energies of water and ammonia, with no vibrations, against 6 from thermal desorption off single faces of TiO2 and MgO: 24% off on average (our mark is 25%), and 5 are too large in size; the changes between them are 40% off (mark 50%), and 6 of 6 go the right way. This met our marks. r²SCAN+rVV10's surface energies with water, against 7 measured on powders: 62% off on average (our mark is 25%), and 0 are too large in size; the changes between them are 92% off (mark 50%), and 13 of 17 go the right way. This missed our marks. A search with twice the effort, from another seed, found a lower form, by over 0.02 J/m², in 3 of 34 films with an ending or moved ions that keep their phase. The largest gain was 0.09 J/m², or 8% of their mean surface energy. The records give the forms so found, but a film with no such start may have missed as much."], "members": [{"member": "1 × (H2O taken up) on each face", "r²SCAN+rVV10": -1.583, "r²SCAN": -1.444, "PBEsol": -1.407, "LDA": -1.867, "one-shot HSE06": -1.255, "HSE06": -1.26}, {"member": "2 × (H2O taken up) on each face", "r²SCAN+rVV10": -1.622, "r²SCAN": -1.466, "PBEsol": -1.423, "LDA": -1.884, "one-shot HSE06": -1.267, "HSE06": -1.27}, {"member": "3 × (H2O taken up) on each face", "note": "Some of its molecules are on no cation, and its levels depend on how those are turned, so they aren't compared.", "r²SCAN+rVV10": -1.323, "r²SCAN": -1.184, "PBEsol": -1.163, "LDA": -1.566, "one-shot HSE06": -1.01, "HSE06": -1.014}, {"member": "4 × (H2O taken up) on each face", "note": "Some of its molecules are on no cation, and its levels depend on how those are turned, so they aren't compared.", "r²SCAN+rVV10": -1.186, "r²SCAN": -1.06, "PBEsol": -1.077, "LDA": -1.449, "one-shot HSE06": -0.914, "HSE06": -0.919}], "agreement": {"margin": 0.03, "all methods": {"on_each_member's_sign": {"agree": 4, "disagree": 0}, "on_each_pair's_order": {"agree": 5, "disagree": 0, "too_close_to_tell": 1}}, "r²SCAN against r²SCAN+rVV10": {"on_each_member's_sign": {"agree": 4, "disagree": 0}, "on_each_pair's_order": {"agree": 5, "disagree": 0, "too_close_to_tell": 1}, "mean_difference": 0.14, "mean_absolute_difference_as_percent_of_the_mean_size": 9.8, "mean_absolute_difference_in_changes_between_members_as_percent_of_their_mean_size": 5.7}, "PBEsol against r²SCAN+rVV10": {"on_each_member's_sign": {"agree": 4, "disagree": 0}, "on_each_pair's_order": {"agree": 5, "disagree": 0, "too_close_to_tell": 1}, "mean_difference": 0.161, "mean_absolute_difference_as_percent_of_the_mean_size": 11.3, "mean_absolute_difference_in_changes_between_members_as_percent_of_their_mean_size": 18.2}, "LDA against r²SCAN+rVV10": {"on_each_member's_sign": {"agree": 4, "disagree": 0}, "on_each_pair's_order": {"agree": 5, "disagree": 0, "too_close_to_tell": 1}, "mean_difference": -0.263, "mean_absolute_difference_as_percent_of_the_mean_size": 18.4, "mean_absolute_difference_in_changes_between_members_as_percent_of_their_mean_size": 7.9}, "one-shot HSE06 against r²SCAN+rVV10": {"on_each_member's_sign": {"agree": 4, "disagree": 0}, "on_each_pair's_order": {"agree": 5, "disagree": 0, "too_close_to_tell": 1}, "mean_difference": 0.317, "mean_absolute_difference_as_percent_of_the_mean_size": 22.2, "mean_absolute_difference_in_changes_between_members_as_percent_of_their_mean_size": 16.8}, "HSE06 against r²SCAN+rVV10": {"on_each_member's_sign": {"agree": 4, "disagree": 0}, "on_each_pair's_order": {"agree": 5, "disagree": 0, "too_close_to_tell": 1}, "mean_difference": 0.313, "mean_absolute_difference_as_percent_of_the_mean_size": 21.9, "mean_absolute_difference_in_changes_between_members_as_percent_of_their_mean_size": 17.2}}}, {"quantity": "the mean surface energy of its two faces, against free HF at 0 K, in J/m²", "methods_and_checks": ["Single points, in VASP unless another code is named, on r²SCAN+rVV10 structures that the learned potential PET-MAD searched, at 0 K with static nuclei. One-shot HSE06 is HSE06's energy and levels on r²SCAN+rVV10's orbitals, without self-consistency. It hasn't been checked against measurements. A search with twice the effort, from another seed, found a lower form, by over 0.02 J/m², in 3 of 34 films with an ending or moved ions that keep their phase. The largest gain was 0.09 J/m², or 8% of their mean surface energy. The records give the forms so found, but a film with no such start may have missed as much."], "members": [{"member": "1 × (HF taken up) on each face", "r²SCAN+rVV10": 0.518, "r²SCAN": 0.347, "PBEsol": 0.345, "LDA": 0.351, "one-shot HSE06": 0.346, "HSE06": 0.343}, {"member": "2 × (HF taken up) on each face", "r²SCAN+rVV10": -0.878, "r²SCAN": -0.968, "PBEsol": -0.878, "LDA": -1.131, "one-shot HSE06": -0.845, "HSE06": -0.849}], "agreement": {"margin": 0.02, "all methods": {"on_each_member's_sign": {"agree": 2, "disagree": 0}, "on_each_pair's_order": {"agree": 1, "disagree": 0}}, "r²SCAN against r²SCAN+rVV10": {"on_each_member's_sign": {"agree": 2, "disagree": 0}, "on_each_pair's_order": {"agree": 1, "disagree": 0}, "mean_difference": -0.131, "mean_absolute_difference_as_percent_of_the_mean_size": 18.7, "mean_absolute_difference_in_changes_between_members_as_percent_of_their_mean_size": 5.8}, "PBEsol against r²SCAN+rVV10": {"on_each_member's_sign": {"agree": 2, "disagree": 0}, "on_each_pair's_order": {"agree": 1, "disagree": 0}, "mean_difference": -0.0865, "mean_absolute_difference_as_percent_of_the_mean_size": 12.4, "mean_absolute_difference_in_changes_between_members_as_percent_of_their_mean_size": 12.4}, "LDA against r²SCAN+rVV10": {"on_each_member's_sign": {"agree": 2, "disagree": 0}, "on_each_pair's_order": {"agree": 1, "disagree": 0}, "mean_difference": -0.21, "mean_absolute_difference_as_percent_of_the_mean_size": 30.1, "mean_absolute_difference_in_changes_between_members_as_percent_of_their_mean_size": 6.2}, "one-shot HSE06 against r²SCAN+rVV10": {"on_each_member's_sign": {"agree": 2, "disagree": 0}, "on_each_pair's_order": {"agree": 1, "disagree": 0}, "mean_difference": -0.0695, "mean_absolute_difference_as_percent_of_the_mean_size": 14.7, "mean_absolute_difference_in_changes_between_members_as_percent_of_their_mean_size": 14.7}, "HSE06 against r²SCAN+rVV10": {"on_each_member's_sign": {"agree": 2, "disagree": 0}, "on_each_pair's_order": {"agree": 1, "disagree": 0}, "mean_difference": -0.073, "mean_absolute_difference_as_percent_of_the_mean_size": 14.6, "mean_absolute_difference_in_changes_between_members_as_percent_of_their_mean_size": 14.6}}}, {"quantity": "the film's energy over the compound's usual crystal, against free HF at 0 K, in meV per cation", "methods_and_checks": ["Single points, in VASP unless another code is named, on r²SCAN+rVV10 structures that the learned potential PET-MAD searched, at 0 K with static nuclei. One-shot HSE06 is HSE06's energy and levels on r²SCAN+rVV10's orbitals, without self-consistency. It hasn't been checked against measurements. A search with twice the effort, from another seed, found a lower form, by over 0.02 J/m², in 3 of 34 films with an ending or moved ions that keep their phase. The largest gain was 0.09 J/m², or 8% of their mean surface energy. The records give the forms so found, but a film with no such start may have missed as much."], "members": [{"member": "1 × (HF taken up) on each face", "r²SCAN+rVV10": 142.1, "r²SCAN": 95.2, "PBEsol": 94.6, "LDA": 96.2, "one-shot HSE06": 94.8, "HSE06": 93.9}, {"member": "2 × (HF taken up) on each face", "r²SCAN+rVV10": -240.7, "r²SCAN": -265.3, "PBEsol": -240.7, "LDA": -309.9, "one-shot HSE06": -231.6, "HSE06": -232.8}], "agreement": {"margin": 3.0, "all methods": {"on_each_member's_sign": {"agree": 2, "disagree": 0}, "on_each_pair's_order": {"agree": 1, "disagree": 0}}, "r²SCAN against r²SCAN+rVV10": {"on_each_member's_sign": {"agree": 2, "disagree": 0}, "on_each_pair's_order": {"agree": 1, "disagree": 0}, "mean_difference": -35.8, "mean_absolute_difference_as_percent_of_the_mean_size": 18.7, "mean_absolute_difference_in_changes_between_members_as_percent_of_their_mean_size": 5.8}, "PBEsol against r²SCAN+rVV10": {"on_each_member's_sign": {"agree": 2, "disagree": 0}, "on_each_pair's_order": {"agree": 1, "disagree": 0}, "mean_difference": -23.8, "mean_absolute_difference_as_percent_of_the_mean_size": 12.4, "mean_absolute_difference_in_changes_between_members_as_percent_of_their_mean_size": 12.4}, "LDA against r²SCAN+rVV10": {"on_each_member's_sign": {"agree": 2, "disagree": 0}, "on_each_pair's_order": {"agree": 1, "disagree": 0}, "mean_difference": -57.5, "mean_absolute_difference_as_percent_of_the_mean_size": 30.1, "mean_absolute_difference_in_changes_between_members_as_percent_of_their_mean_size": 6.1}, "one-shot HSE06 against r²SCAN+rVV10": {"on_each_member's_sign": {"agree": 2, "disagree": 0}, "on_each_pair's_order": {"agree": 1, "disagree": 0}, "mean_difference": -19.1, "mean_absolute_difference_as_percent_of_the_mean_size": 14.7, "mean_absolute_difference_in_changes_between_members_as_percent_of_their_mean_size": 14.7}, "HSE06 against r²SCAN+rVV10": {"on_each_member's_sign": {"agree": 2, "disagree": 0}, "on_each_pair's_order": {"agree": 1, "disagree": 0}, "mean_difference": -20.2, "mean_absolute_difference_as_percent_of_the_mean_size": 14.7, "mean_absolute_difference_in_changes_between_members_as_percent_of_their_mean_size": 14.7}}}, {"quantity": "the energy of the change from the bare film, against free HF at 0 K, in eV for each (HF taken up)", "methods_and_checks": ["Single points, in VASP unless another code is named, on r²SCAN+rVV10 structures that the learned potential PET-MAD searched, at 0 K with static nuclei. One-shot HSE06 is HSE06's energy and levels on r²SCAN+rVV10's orbitals, without self-consistency. It hasn't been checked against measurements. A search with twice the effort, from another seed, found a lower form, by over 0.02 J/m², in 3 of 34 films with an ending or moved ions that keep their phase. The largest gain was 0.09 J/m², or 8% of their mean surface energy. The records give the forms so found, but a film with no such start may have missed as much."], "members": [{"member": "1 × (HF taken up) on each face", "r²SCAN+rVV10": -2.101, "r²SCAN": -2.0, "PBEsol": -1.863, "LDA": -2.272, "one-shot HSE06": -1.787, "HSE06": -1.79}, {"member": "2 × (HF taken up) on each face", "r²SCAN+rVV10": -2.199, "r²SCAN": -2.081, "PBEsol": -1.937, "LDA": -2.355, "one-shot HSE06": -1.873, "HSE06": -1.875}], "agreement": {"margin": 0.03, "all methods": {"on_each_member's_sign": {"agree": 2, "disagree": 0}, "on_each_pair's_order": {"agree": 1, "disagree": 0}}, "r²SCAN against r²SCAN+rVV10": {"on_each_member's_sign": {"agree": 2, "disagree": 0}, "on_each_pair's_order": {"agree": 1, "disagree": 0}, "mean_difference": 0.109, "mean_absolute_difference_as_percent_of_the_mean_size": 5.1, "mean_absolute_difference_in_changes_between_members_as_percent_of_their_mean_size": 17.3}, "PBEsol against r²SCAN+rVV10": {"on_each_member's_sign": {"agree": 2, "disagree": 0}, "on_each_pair's_order": {"agree": 1, "disagree": 0}, "mean_difference": 0.25, "mean_absolute_difference_as_percent_of_the_mean_size": 11.6, "mean_absolute_difference_in_changes_between_members_as_percent_of_their_mean_size": 24.5}, "LDA against r²SCAN+rVV10": {"on_each_member's_sign": {"agree": 2, "disagree": 0}, "on_each_pair's_order": {"agree": 1, "disagree": 0}, "mean_difference": -0.163, "mean_absolute_difference_as_percent_of_the_mean_size": 7.6, "mean_absolute_difference_in_changes_between_members_as_percent_of_their_mean_size": 15.3}, "one-shot HSE06 against r²SCAN+rVV10": {"on_each_member's_sign": {"agree": 2, "disagree": 0}, "on_each_pair's_order": {"agree": 1, "disagree": 0}, "mean_difference": 0.32, "mean_absolute_difference_as_percent_of_the_mean_size": 14.9, "mean_absolute_difference_in_changes_between_members_as_percent_of_their_mean_size": 12.2}, "HSE06 against r²SCAN+rVV10": {"on_each_member's_sign": {"agree": 2, "disagree": 0}, "on_each_pair's_order": {"agree": 1, "disagree": 0}, "mean_difference": 0.317, "mean_absolute_difference_as_percent_of_the_mean_size": 14.8, "mean_absolute_difference_in_changes_between_members_as_percent_of_their_mean_size": 13.3}}}, {"quantity": "the mean surface energy of its two faces, against free HCl at 0 K, in J/m²", "methods_and_checks": ["Single points, in VASP unless another code is named, on r²SCAN+rVV10 structures that the learned potential PET-MAD searched, at 0 K with static nuclei. One-shot HSE06 is HSE06's energy and levels on r²SCAN+rVV10's orbitals, without self-consistency. It hasn't been checked against measurements. A search with twice the effort, from another seed, found a lower form, by over 0.02 J/m², in 3 of 34 films with an ending or moved ions that keep their phase. The largest gain was 0.09 J/m², or 8% of their mean surface energy. The records give the forms so found, but a film with no such start may have missed as much."], "members": [{"member": "1 × (HCl taken up) on each face", "note": "It lies on another cut of the crystal than the one that breaks the fewest bonds, on which it ended higher or left its phase. Its cut leaves part of a rumpled layer on each face, so each of its layers here joins parts of two. Like films may lie on either cut, and a difference between them can be mainly due to that. The bare film that its change counts from lies on another cut of the crystal, so that change includes rearranging the film from one cut to the other.", "r²SCAN+rVV10": 0.633, "r²SCAN": 0.463, "PBEsol": 0.409, "LDA": 0.475, "one-shot HSE06": 0.347, "HSE06": 0.34}, {"member": "2 × (HCl taken up) on each face", "r²SCAN+rVV10": -0.095, "r²SCAN": -0.069, "PBEsol": -0.156, "LDA": -0.442, "one-shot HSE06": -0.004, "HSE06": -0.009}], "agreement": {"margin": 0.02, "all methods": {"on_each_member's_sign": {"agree": 1, "disagree": 0, "too_close_to_tell": 1}, "on_each_pair's_order": {"agree": 1, "disagree": 0}}, "r²SCAN against r²SCAN+rVV10": {"on_each_member's_sign": {"agree": 2, "disagree": 0}, "on_each_pair's_order": {"agree": 1, "disagree": 0}, "mean_difference": -0.072, "mean_absolute_difference_as_percent_of_the_mean_size": 26.9, "mean_absolute_difference_in_changes_between_members_as_percent_of_their_mean_size": 26.9}, "PBEsol against r²SCAN+rVV10": {"on_each_member's_sign": {"agree": 2, "disagree": 0}, "on_each_pair's_order": {"agree": 1, "disagree": 0}, "mean_difference": -0.143, "mean_absolute_difference_as_percent_of_the_mean_size": 39.1, "mean_absolute_difference_in_changes_between_members_as_percent_of_their_mean_size": 22.4}, "LDA against r²SCAN+rVV10": {"on_each_member's_sign": {"agree": 2, "disagree": 0}, "on_each_pair's_order": {"agree": 1, "disagree": 0}, "mean_difference": -0.253, "mean_absolute_difference_as_percent_of_the_mean_size": 69.4, "mean_absolute_difference_in_changes_between_members_as_percent_of_their_mean_size": 26.0}, "one-shot HSE06 against r²SCAN+rVV10": {"on_each_member's_sign": {"agree": 1, "disagree": 0, "too_close_to_tell": 1}, "on_each_pair's_order": {"agree": 1, "disagree": 0}, "mean_difference": -0.0975, "mean_absolute_difference_as_percent_of_the_mean_size": 51.8, "mean_absolute_difference_in_changes_between_members_as_percent_of_their_mean_size": 51.8}, "HSE06 against r²SCAN+rVV10": {"on_each_member's_sign": {"agree": 1, "disagree": 0, "too_close_to_tell": 1}, "on_each_pair's_order": {"agree": 1, "disagree": 0}, "mean_difference": -0.103, "mean_absolute_difference_as_percent_of_the_mean_size": 52.1, "mean_absolute_difference_in_changes_between_members_as_percent_of_their_mean_size": 52.1}}}, {"quantity": "the film's energy over the compound's usual crystal, against free HCl at 0 K, in meV per cation", "methods_and_checks": ["Single points, in VASP unless another code is named, on r²SCAN+rVV10 structures that the learned potential PET-MAD searched, at 0 K with static nuclei. One-shot HSE06 is HSE06's energy and levels on r²SCAN+rVV10's orbitals, without self-consistency. It hasn't been checked against measurements. A search with twice the effort, from another seed, found a lower form, by over 0.02 J/m², in 3 of 34 films with an ending or moved ions that keep their phase. The largest gain was 0.09 J/m², or 8% of their mean surface energy. The records give the forms so found, but a film with no such start may have missed as much."], "members": [{"member": "1 × (HCl taken up) on each face", "note": "It lies on another cut of the crystal than the one that breaks the fewest bonds, on which it ended higher or left its phase. Its cut leaves part of a rumpled layer on each face, so each of its layers here joins parts of two. Like films may lie on either cut, and a difference between them can be mainly due to that. The bare film that its change counts from lies on another cut of the crystal, so that change includes rearranging the film from one cut to the other.", "r²SCAN+rVV10": 173.6, "r²SCAN": 127.0, "PBEsol": 112.2, "LDA": 130.2, "one-shot HSE06": 95.1, "HSE06": 93.3}, {"member": "2 × (HCl taken up) on each face", "r²SCAN+rVV10": -26.1, "r²SCAN": -19.0, "PBEsol": -42.8, "LDA": -121.2, "one-shot HSE06": -1.0, "HSE06": -2.5}], "agreement": {"margin": 3.0, "all methods": {"on_each_member's_sign": {"agree": 1, "disagree": 0, "too_close_to_tell": 1}, "on_each_pair's_order": {"agree": 1, "disagree": 0}}, "r²SCAN against r²SCAN+rVV10": {"on_each_member's_sign": {"agree": 2, "disagree": 0}, "on_each_pair's_order": {"agree": 1, "disagree": 0}, "mean_difference": -19.7, "mean_absolute_difference_as_percent_of_the_mean_size": 26.9, "mean_absolute_difference_in_changes_between_members_as_percent_of_their_mean_size": 26.9}, "PBEsol against r²SCAN+rVV10": {"on_each_member's_sign": {"agree": 2, "disagree": 0}, "on_each_pair's_order": {"agree": 1, "disagree": 0}, "mean_difference": -39.0, "mean_absolute_difference_as_percent_of_the_mean_size": 39.1, "mean_absolute_difference_in_changes_between_members_as_percent_of_their_mean_size": 22.4}, "LDA against r²SCAN+rVV10": {"on_each_member's_sign": {"agree": 2, "disagree": 0}, "on_each_pair's_order": {"agree": 1, "disagree": 0}, "mean_difference": -69.2, "mean_absolute_difference_as_percent_of_the_mean_size": 69.4, "mean_absolute_difference_in_changes_between_members_as_percent_of_their_mean_size": 25.9}, "one-shot HSE06 against r²SCAN+rVV10": {"on_each_member's_sign": {"agree": 1, "disagree": 0, "too_close_to_tell": 1}, "on_each_pair's_order": {"agree": 1, "disagree": 0}, "mean_difference": -26.7, "mean_absolute_difference_as_percent_of_the_mean_size": 51.9, "mean_absolute_difference_in_changes_between_members_as_percent_of_their_mean_size": 51.9}, "HSE06 against r²SCAN+rVV10": {"on_each_member's_sign": {"agree": 1, "disagree": 0, "too_close_to_tell": 1}, "on_each_pair's_order": {"agree": 1, "disagree": 0}, "mean_difference": -28.3, "mean_absolute_difference_as_percent_of_the_mean_size": 52.0, "mean_absolute_difference_in_changes_between_members_as_percent_of_their_mean_size": 52.0}}}, {"quantity": "the energy of the change from the bare film, against free HCl at 0 K, in eV for each (HCl taken up)", "methods_and_checks": ["Single points, in VASP unless another code is named, on r²SCAN+rVV10 structures that the learned potential PET-MAD searched, at 0 K with static nuclei. One-shot HSE06 is HSE06's energy and levels on r²SCAN+rVV10's orbitals, without self-consistency. It hasn't been checked against measurements. A search with twice the effort, from another seed, found a lower form, by over 0.02 J/m², in 3 of 34 films with an ending or moved ions that keep their phase. The largest gain was 0.09 J/m², or 8% of their mean surface energy. The records give the forms so found, but a film with no such start may have missed as much."], "members": [{"member": "1 × (HCl taken up) on each face", "note": "It lies on another cut of the crystal than the one that breaks the fewest bonds, on which it ended higher or left its phase. Its cut leaves part of a rumpled layer on each face, so each of its layers here joins parts of two. Like films may lie on either cut, and a difference between them can be mainly due to that. The bare film that its change counts from lies on another cut of the crystal, so that change includes rearranging the film from one cut to the other.", "r²SCAN+rVV10": -1.912, "r²SCAN": -1.809, "PBEsol": -1.758, "LDA": -2.069, "one-shot HSE06": -1.785, "HSE06": -1.794}, {"member": "2 × (HCl taken up) on each face", "r²SCAN+rVV10": -1.555, "r²SCAN": -1.343, "PBEsol": -1.344, "LDA": -1.788, "one-shot HSE06": -1.181, "HSE06": -1.184}], "agreement": {"margin": 0.03, "all methods": {"on_each_member's_sign": {"agree": 2, "disagree": 0}, "on_each_pair's_order": {"agree": 1, "disagree": 0}}, "r²SCAN against r²SCAN+rVV10": {"on_each_member's_sign": {"agree": 2, "disagree": 0}, "on_each_pair's_order": {"agree": 1, "disagree": 0}, "mean_difference": 0.157, "mean_absolute_difference_as_percent_of_the_mean_size": 9.1, "mean_absolute_difference_in_changes_between_members_as_percent_of_their_mean_size": 30.5}, "PBEsol against r²SCAN+rVV10": {"on_each_member's_sign": {"agree": 2, "disagree": 0}, "on_each_pair's_order": {"agree": 1, "disagree": 0}, "mean_difference": 0.182, "mean_absolute_difference_as_percent_of_the_mean_size": 10.5, "mean_absolute_difference_in_changes_between_members_as_percent_of_their_mean_size": 16.0}, "LDA against r²SCAN+rVV10": {"on_each_member's_sign": {"agree": 2, "disagree": 0}, "on_each_pair's_order": {"agree": 1, "disagree": 0}, "mean_difference": -0.195, "mean_absolute_difference_as_percent_of_the_mean_size": 11.2, "mean_absolute_difference_in_changes_between_members_as_percent_of_their_mean_size": 21.3}, "one-shot HSE06 against r²SCAN+rVV10": {"on_each_member's_sign": {"agree": 2, "disagree": 0}, "on_each_pair's_order": {"agree": 1, "disagree": 0}, "mean_difference": 0.25, "mean_absolute_difference_as_percent_of_the_mean_size": 14.5, "mean_absolute_difference_in_changes_between_members_as_percent_of_their_mean_size": 69.2}, "HSE06 against r²SCAN+rVV10": {"on_each_member's_sign": {"agree": 2, "disagree": 0}, "on_each_pair's_order": {"agree": 1, "disagree": 0}, "mean_difference": 0.244, "mean_absolute_difference_as_percent_of_the_mean_size": 14.1, "mean_absolute_difference_in_changes_between_members_as_percent_of_their_mean_size": 70.9}}}, {"quantity": "the mean surface energy of its two faces, against free NH3 at 0 K, in J/m²", "methods_and_checks": ["Single points, in VASP unless another code is named, on r²SCAN+rVV10 structures that the learned potential PET-MAD searched, at 0 K with static nuclei. One-shot HSE06 is HSE06's energy and levels on r²SCAN+rVV10's orbitals, without self-consistency. r²SCAN+rVV10's adsorption energies of water, with no vibrations, against 10 heats measured on oxides' powders: 39% off on average (our mark is 25%), and 10 are too large in size; the changes between them are 59% off (mark 50%), and 26 of 33 go the right way. This missed our marks. r²SCAN+rVV10's adsorption energies of water and ammonia, with no vibrations, against 6 from thermal desorption off single faces of TiO2 and MgO: 24% off on average (our mark is 25%), and 5 are too large in size; the changes between them are 40% off (mark 50%), and 6 of 6 go the right way. This met our marks. r²SCAN+rVV10's surface energies with water, against 7 measured on powders: 62% off on average (our mark is 25%), and 0 are too large in size; the changes between them are 92% off (mark 50%), and 13 of 17 go the right way. This missed our marks. A search with twice the effort, from another seed, found a lower form, by over 0.02 J/m², in 3 of 34 films with an ending or moved ions that keep their phase. The largest gain was 0.09 J/m², or 8% of their mean surface energy. The records give the forms so found, but a film with no such start may have missed as much."], "members": [{"member": "1 × (NH3 taken up) on each face", "r²SCAN+rVV10": 1.131, "r²SCAN": 1.01, "PBEsol": 0.898, "LDA": 0.9, "one-shot HSE06": 0.99, "HSE06": 0.985}, {"member": "2 × (NH3 taken up) on each face", "r²SCAN+rVV10": 0.741, "r²SCAN": 0.729, "PBEsol": 0.607, "LDA": 0.34, "one-shot HSE06": 0.808, "HSE06": 0.802}], "agreement": {"margin": 0.02, "all methods": {"on_each_member's_sign": {"agree": 2, "disagree": 0}, "on_each_pair's_order": {"agree": 1, "disagree": 0}}, "r²SCAN against r²SCAN+rVV10": {"on_each_member's_sign": {"agree": 2, "disagree": 0}, "on_each_pair's_order": {"agree": 1, "disagree": 0}, "mean_difference": -0.0665, "mean_absolute_difference_as_percent_of_the_mean_size": 7.1, "mean_absolute_difference_in_changes_between_members_as_percent_of_their_mean_size": 27.9}, "PBEsol against r²SCAN+rVV10": {"on_each_member's_sign": {"agree": 2, "disagree": 0}, "on_each_pair's_order": {"agree": 1, "disagree": 0}, "mean_difference": -0.183, "mean_absolute_difference_as_percent_of_the_mean_size": 19.6, "mean_absolute_difference_in_changes_between_members_as_percent_of_their_mean_size": 25.4}, "LDA against r²SCAN+rVV10": {"on_each_member's_sign": {"agree": 2, "disagree": 0}, "on_each_pair's_order": {"agree": 1, "disagree": 0}, "mean_difference": -0.316, "mean_absolute_difference_as_percent_of_the_mean_size": 33.8, "mean_absolute_difference_in_changes_between_members_as_percent_of_their_mean_size": 43.6}, "one-shot HSE06 against r²SCAN+rVV10": {"on_each_member's_sign": {"agree": 2, "disagree": 0}, "on_each_pair's_order": {"agree": 1, "disagree": 0}, "mean_difference": -0.037, "mean_absolute_difference_as_percent_of_the_mean_size": 11.1, "mean_absolute_difference_in_changes_between_members_as_percent_of_their_mean_size": 53.3}, "HSE06 against r²SCAN+rVV10": {"on_each_member's_sign": {"agree": 2, "disagree": 0}, "on_each_pair's_order": {"agree": 1, "disagree": 0}, "mean_difference": -0.0425, "mean_absolute_difference_as_percent_of_the_mean_size": 11.1, "mean_absolute_difference_in_changes_between_members_as_percent_of_their_mean_size": 53.1}}}, {"quantity": "the film's energy over the compound's usual crystal, against free NH3 at 0 K, in meV per cation", "methods_and_checks": ["Single points, in VASP unless another code is named, on r²SCAN+rVV10 structures that the learned potential PET-MAD searched, at 0 K with static nuclei. One-shot HSE06 is HSE06's energy and levels on r²SCAN+rVV10's orbitals, without self-consistency. r²SCAN+rVV10's adsorption energies of water, with no vibrations, against 10 heats measured on oxides' powders: 39% off on average (our mark is 25%), and 10 are too large in size; the changes between them are 59% off (mark 50%), and 26 of 33 go the right way. This missed our marks. r²SCAN+rVV10's adsorption energies of water and ammonia, with no vibrations, against 6 from thermal desorption off single faces of TiO2 and MgO: 24% off on average (our mark is 25%), and 5 are too large in size; the changes between them are 40% off (mark 50%), and 6 of 6 go the right way. This met our marks. r²SCAN+rVV10's surface energies with water, against 7 measured on powders: 62% off on average (our mark is 25%), and 0 are too large in size; the changes between them are 92% off (mark 50%), and 13 of 17 go the right way. This missed our marks. A search with twice the effort, from another seed, found a lower form, by over 0.02 J/m², in 3 of 34 films with an ending or moved ions that keep their phase. The largest gain was 0.09 J/m², or 8% of their mean surface energy. The records give the forms so found, but a film with no such start may have missed as much."], "members": [{"member": "1 × (NH3 taken up) on each face", "r²SCAN+rVV10": 310.0, "r²SCAN": 276.9, "PBEsol": 246.2, "LDA": 246.7, "one-shot HSE06": 271.4, "HSE06": 269.9}, {"member": "2 × (NH3 taken up) on each face", "r²SCAN+rVV10": 203.1, "r²SCAN": 199.9, "PBEsol": 166.5, "LDA": 93.1, "one-shot HSE06": 221.6, "HSE06": 219.7}], "agreement": {"margin": 3.0, "all methods": {"on_each_member's_sign": {"agree": 2, "disagree": 0}, "on_each_pair's_order": {"agree": 1, "disagree": 0}}, "r²SCAN against r²SCAN+rVV10": {"on_each_member's_sign": {"agree": 2, "disagree": 0}, "on_each_pair's_order": {"agree": 1, "disagree": 0}, "mean_difference": -18.2, "mean_absolute_difference_as_percent_of_the_mean_size": 7.1, "mean_absolute_difference_in_changes_between_members_as_percent_of_their_mean_size": 28.0}, "PBEsol against r²SCAN+rVV10": {"on_each_member's_sign": {"agree": 2, "disagree": 0}, "on_each_pair's_order": {"agree": 1, "disagree": 0}, "mean_difference": -50.2, "mean_absolute_difference_as_percent_of_the_mean_size": 19.6, "mean_absolute_difference_in_changes_between_members_as_percent_of_their_mean_size": 25.4}, "LDA against r²SCAN+rVV10": {"on_each_member's_sign": {"agree": 2, "disagree": 0}, "on_each_pair's_order": {"agree": 1, "disagree": 0}, "mean_difference": -86.7, "mean_absolute_difference_as_percent_of_the_mean_size": 33.8, "mean_absolute_difference_in_changes_between_members_as_percent_of_their_mean_size": 43.7}, "one-shot HSE06 against r²SCAN+rVV10": {"on_each_member's_sign": {"agree": 2, "disagree": 0}, "on_each_pair's_order": {"agree": 1, "disagree": 0}, "mean_difference": -10.1, "mean_absolute_difference_as_percent_of_the_mean_size": 11.1, "mean_absolute_difference_in_changes_between_members_as_percent_of_their_mean_size": 53.4}, "HSE06 against r²SCAN+rVV10": {"on_each_member's_sign": {"agree": 2, "disagree": 0}, "on_each_pair's_order": {"agree": 1, "disagree": 0}, "mean_difference": -11.8, "mean_absolute_difference_as_percent_of_the_mean_size": 11.1, "mean_absolute_difference_in_changes_between_members_as_percent_of_their_mean_size": 53.0}}}, {"quantity": "the energy of the change from the bare film, against free NH3 at 0 K, in eV for each (NH3 taken up)", "methods_and_checks": ["Single points, in VASP unless another code is named, on r²SCAN+rVV10 structures that the learned potential PET-MAD searched, at 0 K with static nuclei. One-shot HSE06 is HSE06's energy and levels on r²SCAN+rVV10's orbitals, without self-consistency. r²SCAN+rVV10's adsorption energies of water, with no vibrations, against 10 heats measured on oxides' powders: 39% off on average (our mark is 25%), and 10 are too large in size; the changes between them are 59% off (mark 50%), and 26 of 33 go the right way. This missed our marks. r²SCAN+rVV10's adsorption energies of water and ammonia, with no vibrations, against 6 from thermal desorption off single faces of TiO2 and MgO: 24% off on average (our mark is 25%), and 5 are too large in size; the changes between them are 40% off (mark 50%), and 6 of 6 go the right way. This met our marks. r²SCAN+rVV10's surface energies with water, against 7 measured on powders: 62% off on average (our mark is 25%), and 0 are too large in size; the changes between them are 92% off (mark 50%), and 13 of 17 go the right way. This missed our marks. A search with twice the effort, from another seed, found a lower form, by over 0.02 J/m², in 3 of 34 films with an ending or moved ions that keep their phase. The largest gain was 0.09 J/m², or 8% of their mean surface energy. The records give the forms so found, but a film with no such start may have missed as much."], "members": [{"member": "1 × (NH3 taken up) on each face", "r²SCAN+rVV10": -1.093, "r²SCAN": -0.91, "PBEsol": -0.954, "LDA": -1.37, "one-shot HSE06": -0.728, "HSE06": -0.734}, {"member": "2 × (NH3 taken up) on each face", "r²SCAN+rVV10": -0.867, "r²SCAN": -0.686, "PBEsol": -0.716, "LDA": -1.145, "one-shot HSE06": -0.513, "HSE06": -0.518}], "agreement": {"margin": 0.03, "all methods": {"on_each_member's_sign": {"agree": 2, "disagree": 0}, "on_each_pair's_order": {"agree": 1, "disagree": 0}}, "r²SCAN against r²SCAN+rVV10": {"on_each_member's_sign": {"agree": 2, "disagree": 0}, "on_each_pair's_order": {"agree": 1, "disagree": 0}, "mean_difference": 0.182, "mean_absolute_difference_as_percent_of_the_mean_size": 18.6, "mean_absolute_difference_in_changes_between_members_as_percent_of_their_mean_size": 0.9}, "PBEsol against r²SCAN+rVV10": {"on_each_member's_sign": {"agree": 2, "disagree": 0}, "on_each_pair's_order": {"agree": 1, "disagree": 0}, "mean_difference": 0.145, "mean_absolute_difference_as_percent_of_the_mean_size": 14.8, "mean_absolute_difference_in_changes_between_members_as_percent_of_their_mean_size": 5.3}, "LDA against r²SCAN+rVV10": {"on_each_member's_sign": {"agree": 2, "disagree": 0}, "on_each_pair's_order": {"agree": 1, "disagree": 0}, "mean_difference": -0.278, "mean_absolute_difference_as_percent_of_the_mean_size": 28.3, "mean_absolute_difference_in_changes_between_members_as_percent_of_their_mean_size": 0.4}, "one-shot HSE06 against r²SCAN+rVV10": {"on_each_member's_sign": {"agree": 2, "disagree": 0}, "on_each_pair's_order": {"agree": 1, "disagree": 0}, "mean_difference": 0.359, "mean_absolute_difference_as_percent_of_the_mean_size": 36.7, "mean_absolute_difference_in_changes_between_members_as_percent_of_their_mean_size": 4.9}, "HSE06 against r²SCAN+rVV10": {"on_each_member's_sign": {"agree": 2, "disagree": 0}, "on_each_pair's_order": {"agree": 1, "disagree": 0}, "mean_difference": 0.354, "mean_absolute_difference_as_percent_of_the_mean_size": 36.1, "mean_absolute_difference_in_changes_between_members_as_percent_of_their_mean_size": 4.4}}}, {"quantity": "the mean surface energy of its two faces, against free HF and H2O at 0 K, in J/m²", "methods_and_checks": ["Single points, in VASP unless another code is named, on r²SCAN+rVV10 structures that the learned potential PET-MAD searched, at 0 K with static nuclei. One-shot HSE06 is HSE06's energy and levels on r²SCAN+rVV10's orbitals, without self-consistency. It hasn't been checked against measurements. A search with twice the effort, from another seed, found a lower form, by over 0.02 J/m², in 3 of 34 films with an ending or moved ions that keep their phase. The largest gain was 0.09 J/m², or 8% of their mean surface energy. The records give the forms so found, but a film with no such start may have missed as much."], "members": [{"member": "1 × (O replaced by 2 F) on each face", "r²SCAN+rVV10": 0.451, "r²SCAN": 0.252, "PBEsol": 0.306, "LDA": 0.36, "one-shot HSE06": 0.255, "HSE06": 0.253}, {"member": "2 × (O replaced by 2 F) on each face", "r²SCAN+rVV10": -1.054, "r²SCAN": -1.2, "PBEsol": -1.001, "LDA": -1.124, "one-shot HSE06": -1.058, "HSE06": -1.062}], "agreement": {"margin": 0.02, "all methods": {"on_each_member's_sign": {"agree": 2, "disagree": 0}, "on_each_pair's_order": {"agree": 1, "disagree": 0}}, "r²SCAN against r²SCAN+rVV10": {"on_each_member's_sign": {"agree": 2, "disagree": 0}, "on_each_pair's_order": {"agree": 1, "disagree": 0}, "mean_difference": -0.172, "mean_absolute_difference_as_percent_of_the_mean_size": 22.9, "mean_absolute_difference_in_changes_between_members_as_percent_of_their_mean_size": 3.5}, "PBEsol against r²SCAN+rVV10": {"on_each_member's_sign": {"agree": 2, "disagree": 0}, "on_each_pair's_order": {"agree": 1, "disagree": 0}, "mean_difference": -0.046, "mean_absolute_difference_as_percent_of_the_mean_size": 13.2, "mean_absolute_difference_in_changes_between_members_as_percent_of_their_mean_size": 13.2}, "LDA against r²SCAN+rVV10": {"on_each_member's_sign": {"agree": 2, "disagree": 0}, "on_each_pair's_order": {"agree": 1, "disagree": 0}, "mean_difference": -0.0805, "mean_absolute_difference_as_percent_of_the_mean_size": 10.7, "mean_absolute_difference_in_changes_between_members_as_percent_of_their_mean_size": 1.4}, "one-shot HSE06 against r²SCAN+rVV10": {"on_each_member's_sign": {"agree": 2, "disagree": 0}, "on_each_pair's_order": {"agree": 1, "disagree": 0}, "mean_difference": -0.1, "mean_absolute_difference_as_percent_of_the_mean_size": 13.3, "mean_absolute_difference_in_changes_between_members_as_percent_of_their_mean_size": 12.8}, "HSE06 against r²SCAN+rVV10": {"on_each_member's_sign": {"agree": 2, "disagree": 0}, "on_each_pair's_order": {"agree": 1, "disagree": 0}, "mean_difference": -0.103, "mean_absolute_difference_as_percent_of_the_mean_size": 13.7, "mean_absolute_difference_in_changes_between_members_as_percent_of_their_mean_size": 12.6}}}, {"quantity": "the film's energy over the compound's usual crystal, against free HF and H2O at 0 K, in meV per cation", "methods_and_checks": ["Single points, in VASP unless another code is named, on r²SCAN+rVV10 structures that the learned potential PET-MAD searched, at 0 K with static nuclei. One-shot HSE06 is HSE06's energy and levels on r²SCAN+rVV10's orbitals, without self-consistency. It hasn't been checked against measurements. A search with twice the effort, from another seed, found a lower form, by over 0.02 J/m², in 3 of 34 films with an ending or moved ions that keep their phase. The largest gain was 0.09 J/m², or 8% of their mean surface energy. The records give the forms so found, but a film with no such start may have missed as much."], "members": [{"member": "1 × (O replaced by 2 F) on each face", "r²SCAN+rVV10": 123.5, "r²SCAN": 69.2, "PBEsol": 83.8, "LDA": 98.8, "one-shot HSE06": 69.8, "HSE06": 69.2}, {"member": "2 × (O replaced by 2 F) on each face", "r²SCAN+rVV10": -288.9, "r²SCAN": -328.8, "PBEsol": -274.3, "LDA": -308.1, "one-shot HSE06": -289.9, "HSE06": -291.1}], "agreement": {"margin": 3.0, "all methods": {"on_each_member's_sign": {"agree": 2, "disagree": 0}, "on_each_pair's_order": {"agree": 1, "disagree": 0}}, "r²SCAN against r²SCAN+rVV10": {"on_each_member's_sign": {"agree": 2, "disagree": 0}, "on_each_pair's_order": {"agree": 1, "disagree": 0}, "mean_difference": -47.1, "mean_absolute_difference_as_percent_of_the_mean_size": 22.8, "mean_absolute_difference_in_changes_between_members_as_percent_of_their_mean_size": 3.5}, "PBEsol against r²SCAN+rVV10": {"on_each_member's_sign": {"agree": 2, "disagree": 0}, "on_each_pair's_order": {"agree": 1, "disagree": 0}, "mean_difference": -12.6, "mean_absolute_difference_as_percent_of_the_mean_size": 13.2, "mean_absolute_difference_in_changes_between_members_as_percent_of_their_mean_size": 13.2}, "LDA against r²SCAN+rVV10": {"on_each_member's_sign": {"agree": 2, "disagree": 0}, "on_each_pair's_order": {"agree": 1, "disagree": 0}, "mean_difference": -22.0, "mean_absolute_difference_as_percent_of_the_mean_size": 10.6, "mean_absolute_difference_in_changes_between_members_as_percent_of_their_mean_size": 1.3}, "one-shot HSE06 against r²SCAN+rVV10": {"on_each_member's_sign": {"agree": 2, "disagree": 0}, "on_each_pair's_order": {"agree": 1, "disagree": 0}, "mean_difference": -27.4, "mean_absolute_difference_as_percent_of_the_mean_size": 13.3, "mean_absolute_difference_in_changes_between_members_as_percent_of_their_mean_size": 12.8}, "HSE06 against r²SCAN+rVV10": {"on_each_member's_sign": {"agree": 2, "disagree": 0}, "on_each_pair's_order": {"agree": 1, "disagree": 0}, "mean_difference": -28.3, "mean_absolute_difference_as_percent_of_the_mean_size": 13.7, "mean_absolute_difference_in_changes_between_members_as_percent_of_their_mean_size": 12.6}}}, {"quantity": "the energy of the change from the bare film, against free HF and H2O at 0 K, in eV for each (O replaced by 2 F)", "methods_and_checks": ["Single points, in VASP unless another code is named, on r²SCAN+rVV10 structures that the learned potential PET-MAD searched, at 0 K with static nuclei. One-shot HSE06 is HSE06's energy and levels on r²SCAN+rVV10's orbitals, without self-consistency. It hasn't been checked against measurements. A search with twice the effort, from another seed, found a lower form, by over 0.02 J/m², in 3 of 34 films with an ending or moved ions that keep their phase. The largest gain was 0.09 J/m², or 8% of their mean surface energy. The records give the forms so found, but a film with no such start may have missed as much."], "members": [{"member": "1 × (O replaced by 2 F) on each face", "r²SCAN+rVV10": -2.212, "r²SCAN": -2.156, "PBEsol": -1.928, "LDA": -2.257, "one-shot HSE06": -1.937, "HSE06": -1.938}, {"member": "2 × (O replaced by 2 F) on each face", "r²SCAN+rVV10": -2.343, "r²SCAN": -2.272, "PBEsol": -2.038, "LDA": -2.349, "one-shot HSE06": -2.048, "HSE06": -2.05}], "agreement": {"margin": 0.03, "all methods": {"on_each_member's_sign": {"agree": 2, "disagree": 0}, "on_each_pair's_order": {"agree": 1, "disagree": 0}}, "r²SCAN against r²SCAN+rVV10": {"on_each_member's_sign": {"agree": 2, "disagree": 0}, "on_each_pair's_order": {"agree": 1, "disagree": 0}, "mean_difference": 0.0635, "mean_absolute_difference_as_percent_of_the_mean_size": 2.8, "mean_absolute_difference_in_changes_between_members_as_percent_of_their_mean_size": 11.5}, "PBEsol against r²SCAN+rVV10": {"on_each_member's_sign": {"agree": 2, "disagree": 0}, "on_each_pair's_order": {"agree": 1, "disagree": 0}, "mean_difference": 0.295, "mean_absolute_difference_as_percent_of_the_mean_size": 12.9, "mean_absolute_difference_in_changes_between_members_as_percent_of_their_mean_size": 16.0}, "LDA against r²SCAN+rVV10": {"on_each_member's_sign": {"agree": 2, "disagree": 0}, "on_each_pair's_order": {"agree": 1, "disagree": 0}, "mean_difference": -0.0255, "mean_absolute_difference_as_percent_of_the_mean_size": 1.1, "mean_absolute_difference_in_changes_between_members_as_percent_of_their_mean_size": 29.8}, "one-shot HSE06 against r²SCAN+rVV10": {"on_each_member's_sign": {"agree": 2, "disagree": 0}, "on_each_pair's_order": {"agree": 1, "disagree": 0}, "mean_difference": 0.285, "mean_absolute_difference_as_percent_of_the_mean_size": 12.5, "mean_absolute_difference_in_changes_between_members_as_percent_of_their_mean_size": 15.3}, "HSE06 against r²SCAN+rVV10": {"on_each_member's_sign": {"agree": 2, "disagree": 0}, "on_each_pair's_order": {"agree": 1, "disagree": 0}, "mean_difference": 0.284, "mean_absolute_difference_as_percent_of_the_mean_size": 12.4, "mean_absolute_difference_in_changes_between_members_as_percent_of_their_mean_size": 14.5}}}, {"quantity": "the mean surface energy of its two faces, against free NH3 and H2O at 0 K, in J/m²", "methods_and_checks": ["Single points, in VASP unless another code is named, on r²SCAN+rVV10 structures that the learned potential PET-MAD searched, at 0 K with static nuclei. One-shot HSE06 is HSE06's energy and levels on r²SCAN+rVV10's orbitals, without self-consistency. It hasn't been checked against measurements. A search with twice the effort, from another seed, found a lower form, by over 0.02 J/m², in 3 of 34 films with an ending or moved ions that keep their phase. The largest gain was 0.09 J/m², or 8% of their mean surface energy. The records give the forms so found, but a film with no such start may have missed as much."], "members": [{"member": "1 × (O replaced by NH) on each face", "r²SCAN+rVV10": 2.45, "r²SCAN": 2.24, "PBEsol": 2.103, "LDA": 2.34, "one-shot HSE06": 2.068, "HSE06": 2.064}, {"member": "2 × (O replaced by NH) on each face", "r²SCAN+rVV10": 3.053, "r²SCAN": 2.871, "PBEsol": 2.614, "LDA": 2.841, "one-shot HSE06": 2.614, "HSE06": 2.609}, {"member": "1 × (3 O replaced by 2 N) on each face", "r²SCAN+rVV10": 5.625, "r²SCAN": 5.306, "PBEsol": 4.867, "LDA": 5.405, "one-shot HSE06": 4.842, "HSE06": 4.834}], "agreement": {"margin": 0.02, "all methods": {"on_each_member's_sign": {"agree": 3, "disagree": 0}, "on_each_pair's_order": {"agree": 3, "disagree": 0}}, "r²SCAN against r²SCAN+rVV10": {"on_each_member's_sign": {"agree": 3, "disagree": 0}, "on_each_pair's_order": {"agree": 3, "disagree": 0}, "mean_difference": -0.237, "mean_absolute_difference_as_percent_of_the_mean_size": 6.4, "mean_absolute_difference_in_changes_between_members_as_percent_of_their_mean_size": 4.3}, "PBEsol against r²SCAN+rVV10": {"on_each_member's_sign": {"agree": 3, "disagree": 0}, "on_each_pair's_order": {"agree": 3, "disagree": 0}, "mean_difference": -0.515, "mean_absolute_difference_as_percent_of_the_mean_size": 13.9, "mean_absolute_difference_in_changes_between_members_as_percent_of_their_mean_size": 12.9}, "LDA against r²SCAN+rVV10": {"on_each_member's_sign": {"agree": 3, "disagree": 0}, "on_each_pair's_order": {"agree": 3, "disagree": 0}, "mean_difference": -0.181, "mean_absolute_difference_as_percent_of_the_mean_size": 4.9, "mean_absolute_difference_in_changes_between_members_as_percent_of_their_mean_size": 3.5}, "one-shot HSE06 against r²SCAN+rVV10": {"on_each_member's_sign": {"agree": 3, "disagree": 0}, "on_each_pair's_order": {"agree": 3, "disagree": 0}, "mean_difference": -0.535, "mean_absolute_difference_as_percent_of_the_mean_size": 14.4, "mean_absolute_difference_in_changes_between_members_as_percent_of_their_mean_size": 12.6}, "HSE06 against r²SCAN+rVV10": {"on_each_member's_sign": {"agree": 3, "disagree": 0}, "on_each_pair's_order": {"agree": 3, "disagree": 0}, "mean_difference": -0.54, "mean_absolute_difference_as_percent_of_the_mean_size": 14.6, "mean_absolute_difference_in_changes_between_members_as_percent_of_their_mean_size": 12.8}}}, {"quantity": "the film's energy over the compound's usual crystal, against free NH3 and H2O at 0 K, in meV per cation", "methods_and_checks": ["Single points, in VASP unless another code is named, on r²SCAN+rVV10 structures that the learned potential PET-MAD searched, at 0 K with static nuclei. One-shot HSE06 is HSE06's energy and levels on r²SCAN+rVV10's orbitals, without self-consistency. It hasn't been checked against measurements. A search with twice the effort, from another seed, found a lower form, by over 0.02 J/m², in 3 of 34 films with an ending or moved ions that keep their phase. The largest gain was 0.09 J/m², or 8% of their mean surface energy. The records give the forms so found, but a film with no such start may have missed as much."], "members": [{"member": "1 × (O replaced by NH) on each face", "r²SCAN+rVV10": 671.4, "r²SCAN": 614.0, "PBEsol": 576.5, "LDA": 641.3, "one-shot HSE06": 566.8, "HSE06": 565.8}, {"member": "2 × (O replaced by NH) on each face", "r²SCAN+rVV10": 836.8, "r²SCAN": 786.8, "PBEsol": 716.5, "LDA": 778.7, "one-shot HSE06": 716.4, "HSE06": 715.0}, {"member": "1 × (3 O replaced by 2 N) on each face", "r²SCAN+rVV10": 1541.9, "r²SCAN": 1454.3, "PBEsol": 1334.2, "LDA": 1481.5, "one-shot HSE06": 1327.1, "HSE06": 1324.9}], "agreement": {"margin": 3.0, "all methods": {"on_each_member's_sign": {"agree": 3, "disagree": 0}, "on_each_pair's_order": {"agree": 3, "disagree": 0}}, "r²SCAN against r²SCAN+rVV10": {"on_each_member's_sign": {"agree": 3, "disagree": 0}, "on_each_pair's_order": {"agree": 3, "disagree": 0}, "mean_difference": -65.0, "mean_absolute_difference_as_percent_of_the_mean_size": 6.4, "mean_absolute_difference_in_changes_between_members_as_percent_of_their_mean_size": 4.3}, "PBEsol against r²SCAN+rVV10": {"on_each_member's_sign": {"agree": 3, "disagree": 0}, "on_each_pair's_order": {"agree": 3, "disagree": 0}, "mean_difference": -141.0, "mean_absolute_difference_as_percent_of_the_mean_size": 13.9, "mean_absolute_difference_in_changes_between_members_as_percent_of_their_mean_size": 13.0}, "LDA against r²SCAN+rVV10": {"on_each_member's_sign": {"agree": 3, "disagree": 0}, "on_each_pair's_order": {"agree": 3, "disagree": 0}, "mean_difference": -49.5, "mean_absolute_difference_as_percent_of_the_mean_size": 4.9, "mean_absolute_difference_in_changes_between_members_as_percent_of_their_mean_size": 3.5}, "one-shot HSE06 against r²SCAN+rVV10": {"on_each_member's_sign": {"agree": 3, "disagree": 0}, "on_each_pair's_order": {"agree": 3, "disagree": 0}, "mean_difference": -147.0, "mean_absolute_difference_as_percent_of_the_mean_size": 14.4, "mean_absolute_difference_in_changes_between_members_as_percent_of_their_mean_size": 12.7}, "HSE06 against r²SCAN+rVV10": {"on_each_member's_sign": {"agree": 3, "disagree": 0}, "on_each_pair's_order": {"agree": 3, "disagree": 0}, "mean_difference": -148.0, "mean_absolute_difference_as_percent_of_the_mean_size": 14.6, "mean_absolute_difference_in_changes_between_members_as_percent_of_their_mean_size": 12.8}}}, {"quantity": "the energy of the change from the bare film, against free NH3 and H2O at 0 K, in eV for each (O replaced by NH)", "methods_and_checks": ["Single points, in VASP unless another code is named, on r²SCAN+rVV10 structures that the learned potential PET-MAD searched, at 0 K with static nuclei. One-shot HSE06 is HSE06's energy and levels on r²SCAN+rVV10's orbitals, without self-consistency. It hasn't been checked against measurements. A search with twice the effort, from another seed, found a lower form, by over 0.02 J/m², in 3 of 34 films with an ending or moved ions that keep their phase. The largest gain was 0.09 J/m², or 8% of their mean surface energy. The records give the forms so found, but a film with no such start may have missed as much."], "members": [{"member": "1 × (O replaced by NH) on each face", "r²SCAN+rVV10": 1.075, "r²SCAN": 1.113, "PBEsol": 1.028, "LDA": 0.998, "one-shot HSE06": 1.045, "HSE06": 1.041}, {"member": "2 × (O replaced by NH) on each face", "r²SCAN+rVV10": 1.034, "r²SCAN": 1.075, "PBEsol": 0.934, "LDA": 0.911, "one-shot HSE06": 0.971, "HSE06": 0.968}], "agreement": {"margin": 0.03, "all methods": {"on_each_member's_sign": {"agree": 2, "disagree": 0}, "on_each_pair's_order": {"agree": 1, "disagree": 0}}, "r²SCAN against r²SCAN+rVV10": {"on_each_member's_sign": {"agree": 2, "disagree": 0}, "on_each_pair's_order": {"agree": 1, "disagree": 0}, "mean_difference": 0.0395, "mean_absolute_difference_as_percent_of_the_mean_size": 3.7, "mean_absolute_difference_in_changes_between_members_as_percent_of_their_mean_size": 7.3}, "PBEsol against r²SCAN+rVV10": {"on_each_member's_sign": {"agree": 2, "disagree": 0}, "on_each_pair's_order": {"agree": 1, "disagree": 0}, "mean_difference": -0.0735, "mean_absolute_difference_as_percent_of_the_mean_size": 7.0, "mean_absolute_difference_in_changes_between_members_as_percent_of_their_mean_size": 129.3}, "LDA against r²SCAN+rVV10": {"on_each_member's_sign": {"agree": 2, "disagree": 0}, "on_each_pair's_order": {"agree": 1, "disagree": 0}, "mean_difference": -0.1, "mean_absolute_difference_as_percent_of_the_mean_size": 9.5, "mean_absolute_difference_in_changes_between_members_as_percent_of_their_mean_size": 112.2}, "one-shot HSE06 against r²SCAN+rVV10": {"on_each_member's_sign": {"agree": 2, "disagree": 0}, "on_each_pair's_order": {"agree": 1, "disagree": 0}, "mean_difference": -0.0465, "mean_absolute_difference_as_percent_of_the_mean_size": 4.4, "mean_absolute_difference_in_changes_between_members_as_percent_of_their_mean_size": 80.5}, "HSE06 against r²SCAN+rVV10": {"on_each_member's_sign": {"agree": 2, "disagree": 0}, "on_each_pair's_order": {"agree": 1, "disagree": 0}, "mean_difference": -0.05, "mean_absolute_difference_as_percent_of_the_mean_size": 4.7, "mean_absolute_difference_in_changes_between_members_as_percent_of_their_mean_size": 78.0}}}, {"quantity": "the mean surface energy of its two faces, against free O2 at 0 K, in J/m²", "methods_and_checks": ["Single points, in VASP unless another code is named, on r²SCAN+rVV10 structures that the learned potential PET-MAD searched, at 0 K with static nuclei. One-shot HSE06 is HSE06's energy and levels on r²SCAN+rVV10's orbitals, without self-consistency. It hasn't been checked against measurements. A search with twice the effort, from another seed, found a lower form, by over 0.02 J/m², in 3 of 34 films with an ending or moved ions that keep their phase. The largest gain was 0.09 J/m², or 8% of their mean surface energy. The records give the forms so found, but a film with no such start may have missed as much."], "members": [{"member": "1 × (O added as a peroxide) on each face", "r²SCAN+rVV10": 1.695, "r²SCAN": 1.538, "PBEsol": 1.363, "LDA": 1.432, "one-shot HSE06": 1.515, "HSE06": 1.513}, {"member": "2 × (O added as a peroxide) on each face", "note": "A triplet of the film was tried, and didn't converge.", "r²SCAN+rVV10": 1.728, "r²SCAN": 1.653, "PBEsol": 1.388, "LDA": 1.24, "one-shot HSE06": 1.744, "HSE06": 1.742}], "agreement": {"margin": 0.02, "all methods": {"on_each_member's_sign": {"agree": 2, "disagree": 0}, "on_each_pair's_order": {"agree": 0, "disagree": 1}}, "r²SCAN against r²SCAN+rVV10": {"on_each_member's_sign": {"agree": 2, "disagree": 0}, "on_each_pair's_order": {"agree": 1, "disagree": 0}, "mean_difference": -0.116, "mean_absolute_difference_as_percent_of_the_mean_size": 6.8, "mean_absolute_difference_in_changes_between_members_as_percent_of_their_mean_size": 248.5}, "PBEsol against r²SCAN+rVV10": {"on_each_member's_sign": {"agree": 2, "disagree": 0}, "on_each_pair's_order": {"agree": 1, "disagree": 0}, "mean_difference": -0.336, "mean_absolute_difference_as_percent_of_the_mean_size": 19.6, "mean_absolute_difference_in_changes_between_members_as_percent_of_their_mean_size": 24.2}, "LDA against r²SCAN+rVV10": {"on_each_member's_sign": {"agree": 2, "disagree": 0}, "on_each_pair's_order": {"agree": 0, "disagree": 1}, "mean_difference": -0.376, "mean_absolute_difference_as_percent_of_the_mean_size": 21.9, "mean_absolute_difference_in_changes_between_members_as_percent_of_their_mean_size": 681.8}, "one-shot HSE06 against r²SCAN+rVV10": {"on_each_member's_sign": {"agree": 2, "disagree": 0}, "on_each_pair's_order": {"agree": 1, "disagree": 0}, "mean_difference": -0.082, "mean_absolute_difference_as_percent_of_the_mean_size": 5.7, "mean_absolute_difference_in_changes_between_members_as_percent_of_their_mean_size": 593.9}, "HSE06 against r²SCAN+rVV10": {"on_each_member's_sign": {"agree": 2, "disagree": 0}, "on_each_pair's_order": {"agree": 1, "disagree": 0}, "mean_difference": -0.084, "mean_absolute_difference_as_percent_of_the_mean_size": 5.7, "mean_absolute_difference_in_changes_between_members_as_percent_of_their_mean_size": 593.9}}}, {"quantity": "the film's energy over the compound's usual crystal, against free O2 at 0 K, in meV per cation", "methods_and_checks": ["Single points, in VASP unless another code is named, on r²SCAN+rVV10 structures that the learned potential PET-MAD searched, at 0 K with static nuclei. One-shot HSE06 is HSE06's energy and levels on r²SCAN+rVV10's orbitals, without self-consistency. It hasn't been checked against measurements. A search with twice the effort, from another seed, found a lower form, by over 0.02 J/m², in 3 of 34 films with an ending or moved ions that keep their phase. The largest gain was 0.09 J/m², or 8% of their mean surface energy. The records give the forms so found, but a film with no such start may have missed as much."], "members": [{"member": "1 × (O added as a peroxide) on each face", "r²SCAN+rVV10": 464.5, "r²SCAN": 421.6, "PBEsol": 373.7, "LDA": 392.6, "one-shot HSE06": 415.2, "HSE06": 414.6}, {"member": "2 × (O added as a peroxide) on each face", "note": "A triplet of the film was tried, and didn't converge.", "r²SCAN+rVV10": 473.6, "r²SCAN": 453.1, "PBEsol": 380.5, "LDA": 339.8, "one-shot HSE06": 478.0, "HSE06": 477.4}], "agreement": {"margin": 3.0, "all methods": {"on_each_member's_sign": {"agree": 2, "disagree": 0}, "on_each_pair's_order": {"agree": 0, "disagree": 1}}, "r²SCAN against r²SCAN+rVV10": {"on_each_member's_sign": {"agree": 2, "disagree": 0}, "on_each_pair's_order": {"agree": 1, "disagree": 0}, "mean_difference": -31.7, "mean_absolute_difference_as_percent_of_the_mean_size": 6.8, "mean_absolute_difference_in_changes_between_members_as_percent_of_their_mean_size": 246.2}, "PBEsol against r²SCAN+rVV10": {"on_each_member's_sign": {"agree": 2, "disagree": 0}, "on_each_pair's_order": {"agree": 1, "disagree": 0}, "mean_difference": -92.0, "mean_absolute_difference_as_percent_of_the_mean_size": 19.6, "mean_absolute_difference_in_changes_between_members_as_percent_of_their_mean_size": 25.3}, "LDA against r²SCAN+rVV10": {"on_each_member's_sign": {"agree": 2, "disagree": 0}, "on_each_pair's_order": {"agree": 0, "disagree": 1}, "mean_difference": -103.0, "mean_absolute_difference_as_percent_of_the_mean_size": 21.9, "mean_absolute_difference_in_changes_between_members_as_percent_of_their_mean_size": 680.2}, "one-shot HSE06 against r²SCAN+rVV10": {"on_each_member's_sign": {"agree": 2, "disagree": 0}, "on_each_pair's_order": {"agree": 1, "disagree": 0}, "mean_difference": -22.5, "mean_absolute_difference_as_percent_of_the_mean_size": 5.7, "mean_absolute_difference_in_changes_between_members_as_percent_of_their_mean_size": 590.1}, "HSE06 against r²SCAN+rVV10": {"on_each_member's_sign": {"agree": 2, "disagree": 0}, "on_each_pair's_order": {"agree": 1, "disagree": 0}, "mean_difference": -23.1, "mean_absolute_difference_as_percent_of_the_mean_size": 5.7, "mean_absolute_difference_in_changes_between_members_as_percent_of_their_mean_size": 590.1}}}, {"quantity": "the energy of the change from the bare film, against free O2 at 0 K, in eV for each (O added as a peroxide)", "methods_and_checks": ["Single points, in VASP unless another code is named, on r²SCAN+rVV10 structures that the learned potential PET-MAD searched, at 0 K with static nuclei. One-shot HSE06 is HSE06's energy and levels on r²SCAN+rVV10's orbitals, without self-consistency. It hasn't been checked against measurements. A search with twice the effort, from another seed, found a lower form, by over 0.02 J/m², in 3 of 34 films with an ending or moved ions that keep their phase. The largest gain was 0.09 J/m², or 8% of their mean surface energy. The records give the forms so found, but a film with no such start may have missed as much."], "members": [{"member": "1 × (O added as a peroxide) on each face", "r²SCAN+rVV10": -0.166, "r²SCAN": -0.041, "PBEsol": -0.189, "LDA": -0.494, "one-shot HSE06": 0.135, "HSE06": 0.134}, {"member": "2 × (O added as a peroxide) on each face", "note": "A triplet of the film was tried, and didn't converge.", "r²SCAN+rVV10": -0.056, "r²SCAN": 0.074, "PBEsol": -0.074, "LDA": -0.406, "one-shot HSE06": 0.256, "HSE06": 0.256}], "agreement": {"margin": 0.03, "all methods": {"on_each_member's_sign": {"agree": 0, "disagree": 2}, "on_each_pair's_order": {"agree": 1, "disagree": 0}}, "r²SCAN against r²SCAN+rVV10": {"on_each_member's_sign": {"agree": 1, "disagree": 1}, "on_each_pair's_order": {"agree": 1, "disagree": 0}, "mean_difference": 0.128, "mean_absolute_difference_as_percent_of_the_mean_size": 114.9, "mean_absolute_difference_in_changes_between_members_as_percent_of_their_mean_size": 4.5}, "PBEsol against r²SCAN+rVV10": {"on_each_member's_sign": {"agree": 2, "disagree": 0}, "on_each_pair's_order": {"agree": 1, "disagree": 0}, "mean_difference": -0.0205, "mean_absolute_difference_as_percent_of_the_mean_size": 18.5, "mean_absolute_difference_in_changes_between_members_as_percent_of_their_mean_size": 4.5}, "LDA against r²SCAN+rVV10": {"on_each_member's_sign": {"agree": 2, "disagree": 0}, "on_each_pair's_order": {"agree": 1, "disagree": 0}, "mean_difference": -0.339, "mean_absolute_difference_as_percent_of_the_mean_size": 305.4, "mean_absolute_difference_in_changes_between_members_as_percent_of_their_mean_size": 20.0}, "one-shot HSE06 against r²SCAN+rVV10": {"on_each_member's_sign": {"agree": 0, "disagree": 2}, "on_each_pair's_order": {"agree": 1, "disagree": 0}, "mean_difference": 0.306, "mean_absolute_difference_as_percent_of_the_mean_size": 276.1, "mean_absolute_difference_in_changes_between_members_as_percent_of_their_mean_size": 10.0}, "HSE06 against r²SCAN+rVV10": {"on_each_member's_sign": {"agree": 0, "disagree": 2}, "on_each_pair's_order": {"agree": 1, "disagree": 0}, "mean_difference": 0.306, "mean_absolute_difference_as_percent_of_the_mean_size": 275.7, "mean_absolute_difference_in_changes_between_members_as_percent_of_their_mean_size": 10.9}}}]}